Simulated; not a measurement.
{"formula": "CeBiNpN2", "space_group": "I4mm", "property": "electric field gradients and quadrupole couplings", "method": {"name": "r²SCAN", "program": "dft", "known_error": "In our tests on 74 crystals, none a known magnet or with a U, 83 quadrupole couplings lay typically 10% from the measured ones, but small ones can be far off, and in four salts with nearly degenerate d orbitals Fe's Mössbauer splittings were mostly 1.6 to 3 times too large."}, "notes": ["The gradients are for atoms at rest. Vzz is the tensor's principal value of largest size. A coupling is the size of eQVzz/h, for the isotope's tabulated quadrupole moment Q (Stone, IAEA, INDC(NDS)-0833, 2021, and for Bi arXiv:2503.19488). The gradients are calculated with harder PAW data than usual, which can change the gradients at elements other than Bi by about a tenth.", "Spin–orbit coupling is left out, which can move the gradients at and beside Ce, Bi and Np. In our tests it moved some heavy elements' by next to nothing, and Bi's in Bi₂Se₃ by over half.", "The gradients are those of the magnetic state, whose order, uneven filling of the orbitals or slight distortion can give a site a gradient or an asymmetry that the structure's symmetry forbids. Where it makes a site's atoms differ, the largest is given. An NQR line leaves out the hyperfine field of that order, which would split it.", "The remaining notes are on the crystal's structure and ground state.", "r²SCAN leaves the 4f electron of trivalent Ce at the Fermi level, which can make an insulator a metal. A partly filled 4f shell has several states in r²SCAN, and a calculation can end in one that is up to 0.1 eV per atom above the lowest.", "A partly filled 5f shell has several states in r²SCAN, and a calculation can end in one that is up to 0.1 eV per atom above the lowest, with another gap and another ranking of the magnetic orders. In our tests, r²SCAN's volumes for metals with moments on uranium, plutonium or americium ran from 6% too small to 15% too large.", "The ground state's moments on neptunium are the spins alone, without the orbital moments that spin–orbit coupling brings. The real moments on neptunium, and their order, may be quite different, and in many such metals they vanish.", "DFT can miss strong correlation in the 5f bands of neptunium, so the real states at the Fermi level may be quite different.", "r²SCAN can give a metal moments that are too large, or that the real one lacks, and can choose the wrong order."], "caution": "Some of these results are doubtful; see the notes after them.", "values": {"sites": {"Ce": {"Vzz_1e21_V_per_m2": null}, "Bi": {"Vzz_1e21_V_per_m2": -63.2, "asymmetry": 0.0, "Vzz_axis": "along c", "isotope": "209Bi", "quadrupole_coupling_size_MHz": 644, "highest_NQR_line_MHz": 107}, "Np": {"Vzz_1e21_V_per_m2": null}, "N": {"Vzz_1e21_V_per_m2": null}}}, "structure": {"cell": {"a": 3.939, "c": 13.669}, "sites": [["Ce", "2a", 0, 0, 0], ["Bi", "2a", 0, 0, 0.3309], ["Np", "2a", 0, 0, 0.6617], ["N", "4b", 0, 0.5, 0.0862]], "relaxed_in": "r²SCAN", "starting_structure": "a calculated one from the Alexandria database"}, "ground_state": {"method": "r²SCAN", "program": "dft", "energy_above_hull_meV_per_atom": 8, "magnetic_order": "ferromagnetic"}, "notes_on_the_results": {"notes": ["In 10²¹ V/m², Vzz comes out as +9.47 (asymmetry 0.18) at Ce and +29.1 (asymmetry 0.12) at Np. That isn't given as a value, since the f shell may be partly filled, and this calculation can't be relied on for which of its orbitals are filled.", "In 10²¹ V/m², Vzz comes out as −0.5 (asymmetry 0.26) at N. That isn't given as a value, since it changes much with the k-points.", "At Bi, a coarser mesh of k-points changes the gradient by 5%.", "By Löwdin's projections, Bi's p orbital along the axis of Vzz holds 1.31 electrons, and the two across it 1.11 each on average. These counts move charge from anions to cations, so they compare only between sites with like neighbours, and to about 0.03 electron. In our tests such counts followed large changes of a gradient, but not always those of about 10%."]}, "run_times": {"this_property": ["r²SCAN single point with electric field gradients, 2 runs (5 atoms, spin-polarised, 800 eV cutoff): 6.2 min (1,728 k-points) and 7.3 min (3,969 k-points) on 16 vCPUs (Intel Xeon).", "r²SCAN single point (5 atoms, 972 k-points, spin-polarised): 3.9 min on 4 vCPUs (Intel Xeon).", "Together these used 3.9 vCPU-hours."]}}